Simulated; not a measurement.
{"series": "SiH2Cl2* → SiH2Cl* + Cl* on NbSi₂(10-12)", "what_changes": "the layer that covers the face", "about": "These values are gathered from the members' own records, and the series may have further members that aren't given here. A pair of members is compared in the methods that have both. The methods disagree on it if two put it in opposite orders, each by more than any stated margin, and it's otherwise too close to tell if one is within that margin. Signs are counted likewise. A percentage is null where the mean size is within the margin. Agreement between methods doesn't show that they're right.", "quantities": [{"quantity": "the top above the free molecule, in eV", "methods_and_checks": ["Plane-wave PAW DFT. rev-vdW-DF2 made the structures and vibrations, from starts that learned potentials proposed, and r²SCAN+rVV10, optB88-vdW and RPBE are single points on those structures. optB88-vdW is close kin to rev-vdW-DF2, so their agreement shows little. RPBE has no dispersion, so it binds large fragments too weakly, to the slab and to each other. A star marks what is adsorbed. Energies are electronic, with no zero-point energy unless they say so. PET-MAD ran with D3 dispersion. A covered cell keeps its whole layer, and no barrier to getting through that is counted. Against 15 barriers of small molecules on Ru, Rh, Ir and NiAl, derived from measurements (three are those of functionals that match molecular beams, one of them RPBE), the mean absolute error was 0.41 eV (46% of the mean size) in rev-vdW-DF2, 0.50 (55%) in r²SCAN+rVV10, 0.35 (39%) in optB88-vdW and 0.16 (18%) in RPBE. On average rev-vdW-DF2 put the 7 from the gas 0.56 eV (77%) too low, the 5 splittings on the surface 0.29 eV (31%) too low and the 3 recombinations 0.28 eV (22%) too high. In rev-vdW-DF2, 29 differences between them of over 0.2 eV (0.87 on average) were 58% off, and 86% had the right sign. So rev-vdW-DF2 missed our pass mark (0.2 eV and 25%, with differences under 50% off and 85% right in sign). RPBE met it. Trends between faces are barely tested. No measured case had a halogen, a precursor or a large ligand, or was on Mo or a silicide. That check is of clean faces. Among spectators only two values were checked, water's binding among O on Ru and CO's barrier to burning among O on Rh (with 0.44 of a layer, against the measured 0.5), and the mean absolute error was 0.18 eV (20% of the mean size) in rev-vdW-DF2, 0.33 (37%) in r²SCAN+rVV10, 0.18 (21%) in optB88-vdW and 0.27 (30%) in RPBE. These are too few for a pass."], "members": [{"member": "none", "r²SCAN+rVV10": -0.74, "optB88-vdW": -0.53, "RPBE": 0.18}, {"member": "N(CH3)2*, 6 in the cell, or 3.9 a nm²", "note": "The saddle's mode hardly changes the reacting Cl–Si distance, so it's mainly another motion, such as a turn, a slide or an approach to the slab. Its own record lists doubts. ", "rev-vdW-DF2": 0.1, "r²SCAN+rVV10": 0.03, "optB88-vdW": 0.2, "RPBE": 1.48}, {"member": "I*, 8 in the cell, or 5.2 a nm²", "note": "Its own record lists doubts.", "optB88-vdW": 0.58, "RPBE": 1.8}, {"member": "Br*, 10 in the cell, or 6.5 a nm²", "note": "On the lowest proposed path DFT couldn't converge this step's saddle, so the barrier is only an estimate, which may be too high or too low. Its own record lists doubts. ", "r²SCAN+rVV10": 1.02, "optB88-vdW": 0.98, "RPBE": 2.22}, {"member": "CH3*, 12 in the cell, or 7.8 a nm²", "note": "Its own record lists doubts. ", "r²SCAN+rVV10": 0.69, "optB88-vdW": 0.71, "RPBE": 2.11}, {"member": "CH3O*, 12 in the cell, or 7.8 a nm²", "note": "On the lowest proposed path DFT couldn't converge this step's saddle, so the barrier is only an estimate, which may be too high or too low. Its own record lists doubts. ", "rev-vdW-DF2": 1.23, "r²SCAN+rVV10": 1.36, "optB88-vdW": 1.34, "RPBE": 2.94}, {"member": "Cl*, 14 in the cell, or 9.1 a nm²", "note": "On the lowest proposed path DFT couldn't converge this step's saddle, so the barrier is only an estimate, which may be too high or too low. Its own record lists doubts. ", "r²SCAN+rVV10": 1.6, "optB88-vdW": 1.47, "RPBE": 3.15}, {"member": "Si*, 21 in the cell, or 13.7 a nm²", "note": "Its own record lists doubts. ", "rev-vdW-DF2": 0.18, "r²SCAN+rVV10": 0.17, "optB88-vdW": 0.12, "RPBE": 1.05}, {"member": "F*, 25 in the cell, or 16.3 a nm²", "note": "Its own record lists doubts. ", "r²SCAN+rVV10": 5.53, "optB88-vdW": 4.88, "RPBE": 6.35}, {"member": "Nb*, 26 in the cell, or 16.9 a nm²", "note": "Its own record lists doubts. ", "rev-vdW-DF2": -3.16, "r²SCAN+rVV10": -3.51, "optB88-vdW": -3.08, "RPBE": -2.35}]}]}